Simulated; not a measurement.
{"formula": "GdCrIrO6", "space_group": "P-31c", "property": "refractive index and optical absorption", "method": {"name": "r²SCAN+U by independent particles, moved to HSE06's gap, without excitons, local fields, phonons or spin–orbit coupling", "program": "dft", "known_error": "We have no test on magnets, and in our tests on 54 other crystals with direct gaps over 1.2 eV, it missed the refractive index measured below the gap by 3% on average."}, "notes": ["Spin–orbit coupling, which is left out, may change the gap and this spectrum.", "The onsets share the error of HSE06's gap. In our tests on 44 magnetic insulators of 3d metals, HSE06 missed the measured gap, mostly an edge of absorption, by 0.7 eV on average, and was usually too wide.", "The remaining notes are on the crystal's structure and ground state.", "The magnetic orders were compared without spin–orbit coupling, which is strong on Ir, and can change which is lowest.", "r²SCAN+U can choose the wrong magnetic order, or give one to a crystal that really has none."], "caution": "Some of these results are doubtful; see the notes after them.", "values": {"refractive_index_at_long_wavelengths": 2.96, "electronic_permittivity": 8.78, "refractive_index_at_589_nm": 1.85, "refractive_index_at_589_nm_by_polarisation": {"across c": 2.0, "along c": 1.78}, "birefringence_at_long_wavelengths": 0.163, "birefringence_at_589_nm": 0.221, "abbe_number": null, "onset_of_direct_absorption_at_1_per_μm_eV": 1.3, "onset_above_band_gap_eV": 0.42, "onset_of_direct_absorption_at_10_per_μm_eV": 1.37, "direct_absorption_at_589_nm_per_μm": 29, "efficiency_of_an_ideal_solar_cell_0.5_μm_thick_by_direct_absorption_percent": 20.8}, "structure": {"cell": {"a": 5.102, "c": 9.819}, "sites": [["Gd", "2b", 0, 0, 0], ["Cr", "2c", "1/3", "2/3", 0.25], ["Ir", "2d", "2/3", "1/3", 0.25], ["O", "12i", 0.0022, 0.3654, 0.6419]], "relaxed_in": "r²SCAN+U (U = 1 eV on Cr)", "starting_structure": "a calculated one from the Open Quantum Materials Database"}, "ground_state": {"method": "r²SCAN+U", "program": "dft", "energy_above_hull_meV_per_atom": 51, "magnetic_order": "ferrimagnetic"}, "notes_on_the_results": {"notes": ["Every transition is moved up by 0.76 eV, which makes the least direct gap 1.02 eV, as in HSE06. The band gap in HSE06 is 0.88 eV, and without phonons nothing is absorbed between the two.", "The transition across r²SCAN+U's least direct gap, at Γ, is forbidden or nearly so: its Kane energy 2|p|²/m is under 0.01 eV. The first transition at that point whose mean Kane energy is 1 eV or more lies 1.26 eV higher.", "The polarisations' onsets lie close together: their spread, from where one reaches 1 per μm to where all do, is 0.01 eV.", "Up to 8 eV, the mean ε₂, smoothed by 0.1 eV, has peaks of 12 at 1.6 eV, 4.5 at 3.6 eV and 2.3 at 4.8 eV.", "Light of 589 nm lies above the direct gap, so the index there is the real part of a complex one, which we haven't tested and which can change fast with the wavelength. The mean index doesn't rise from 656 nm to 486, where it is 2.20 and 2.03, so it has no Abbe number.", "Sunlight (AM1.5G) offers 52.1 mA/cm² above the band gap of 0.88 eV, of which a film 500 nm thick on a mirror, with no reflection at its front, absorbs 38.4 by direct transitions. With only the radiative loss of a perfect absorber with that gap, a film's efficiency would be 20.8%. That is as uncertain as the absorption near the edge.", "The shift exceeds the gap that it corrects, so the strength of the absorption near the edge is uncertain. Where that absorption is strong, the index is uncertain too, even at long wavelengths. In a magnet one shift for all transitions is crude, and those within an ion's own shell, which colour many such crystals, are missing. If p, d or f levels of Ir form a band edge, spin–orbit coupling mixes them, which can brighten a weak or forbidden transition, though not one that parity forbids. r²SCAN+U misplaces the f levels of Gd, so the transitions from or to them are unreliable.", "HSE06 can hold up moments and open a false gap in a compound of a 4d or 5d metal that is really a metal, as many ruthenates and molybdates are.", "The remaining notes are on the crystal's structure and ground state.", "The crystal has moments on Ir, which has no U, and in our tests on such compounds so narrow a gap in r²SCAN+U was typically a seventh of HSE06's."]}, "run_times": {"this_property": ["HSE06 single point with band energies, 2 runs (18 atoms, 48 k-points, bands at 3 k-points, spin-polarised): 63 to 82 s each on 16 vCPUs (Intel Xeon).", "PBEsol+U single point, 6 runs (18 atoms, 12 k-points, spin-polarised): 7 to 13 s each on 4 vCPUs (Intel Xeon), summing to 53 s.", "PBEsol+U search for the lowest filling of the orbitals (18 atoms, 12 k-points, spin-polarised, light settings): 30 s on 4 vCPUs (Intel Xeon).", "r²SCAN+U single point with independent-particle optics (18 atoms, 256 k-points, 186 bands, k·p interpolation between the k-points, spin-polarised): 58 s on 16 vCPUs (Intel Xeon).", "r²SCAN+U single point with independent-particle optics (18 atoms, 256 k-points, 1 k-point for the optics, 65 empty bands, spin-polarised): 43 s on 16 vCPUs (Intel Xeon).", "Together these used 71 vCPU-minutes."]}}